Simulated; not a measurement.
{"material": "amorphous SiO₂/largely crystalline HfO₂ with an oxide layer of 50% Be and 50% Ge", "family": "dipole layers between amorphous silica and largely crystalline hafnia", "design": {"dopant": "Be", "codopant": "Ge", "share": 50}, "added_cations_1e14_per_cm2": {"Be": 3.63, "Ge": 3.63}, "method": "Learned potentials made this structure. NEP89 quenched the two films, and PET-MAD relaxed them, and then, with every mass set to 25 u, melted the middle of the stack at 5000 K, held it at 3200 K for 4.5 ps, cooled it to 1400 K in 9 ps and then to 100 K, and relaxed it. r²SCAN at 500 eV (PAW, Γ point, dipole correction) then relaxed it for up to 12 steps, towards 0.12 eV/Å. Atoms tagged 0 stayed where the potentials put them, and those tagged 2 moved as one body. The undoped stacks' and crystalline oxides' values were calculated beforehand in the DFT code, with the same PAW files. A threshold shift is the vacuum step of a blank, which is the same stack with a layer of HfO₂, less this stack's.", "check_against_measurements": "This method missed its check: for six elements, differences between mean shifts were 0.32 V off, where 0.25 was allowed and predicting no change gives 0.44. That supports a large change's direction, and not its size. The other quantities are unchecked. No measured shift was compared for Be. No measured shift was compared for Ge.", "limits": "There is no silicon channel, gate metal or fixed charge, and the layer was put at the interface by hand. The potentials have no explicit long-range electrostatics. PET-MAD's energies favour large dipoles more than r²SCAN's do, so it probably exaggerates differences between layers. The slab's free faces can set its gap. The melt's height is fixed by an assumed volume for each oxide, which the added thickness mostly repeats.", "note": "This is one small glass. Its step scatters from glass to glass by 0.6 to 1.2 V, depending on the layer, so only the mean of many is a prediction. A state's shares are as the DFT code divides it among the atoms, and another division would give other shares.", "zero_of_the_shifts": "The blank only adds HfO₂ to HfO₂, which should shift nothing, yet its vacuum step lies 0.26 ± 0.05 V from that of the stack with no layer, for an unknown cause. So the zero of these shifts is unsure by about that much, and those from the blank were mostly more negative than the measured ones.", "threshold_shift_of_all_cells_V": {"mean": 0.158, "standard_error": 0.072, "cells": 126, "mean_from_the_stack_with_no_layer": 0.423}, "r2SCAN": {"vacuum_step_hafnia_less_silica_eV": -2.066, "slab_gap_eV": 3.95, "highest_filled_state_shares": {"Si": 0.01, "O": 0.94, "Hf": 0.03, "Ge": 0.0, "Be": 0.03}, "lowest_empty_state_shares": {"Si": 0.0, "O": 0.49, "Hf": 0.51, "Ge": 0.0, "Be": 0.0}, "threshold_shift_V": 0.526, "largest_force_left_eV_per_angstrom": 0.112, "dopants": {"Be": {"effective_coordination_number": 2.85, "oxygen_bond_angstrom": 1.55, "share_of_its_oxygens_on_Si": 0.45, "share_of_its_oxygens_on_Hf": 0.55}, "Ge": {"effective_coordination_number": 4.09, "oxygen_bond_angstrom": 1.761, "share_of_its_oxygens_on_Si": 0.47, "share_of_its_oxygens_on_Hf": 0.27}}, "Si_O_Si_bridges": 39, "oxygens_on_one_Si": 18, "O_O_bonds": 0}, "structure_from_the_learned_potentials": {"cell_angstrom": [10.5, 10.5, 29.0], "elements": "Si O Si O O O O Si Si Si O Si Si O O O O O Si O O O Si Si O O Si O O Si Si O Si O O O O O Si O O Si O O O O O Si Si O O O O Si Si O O O O O O Si Si O O O O Si O Si O O O Hf Hf O Hf Hf O Hf Hf O O O O O O O O O Hf Hf Hf O O O O O O O Hf Hf Hf Hf O O O O Hf O O O Hf O O Hf O O O O O Hf O O O O O Hf O O O O Hf O Hf Hf Hf Hf O O O O O Hf O Ge O O O Ge Be O O Ge Be O Be Ge O O O O Be O", "tags": "11111001000011011001110101010110000100111000010100101100000111001011101122211121121121111122211112121112121211111212221211212212111211111211122111111111111111111111", "positions_angstrom": [[6.443, 6.754, 9.947], [2.128, 1.06, 15.839], [1.4, 4.269, 10.791], [3.776, 0.153, 12.107], [7.278, 0.253, 10.168], [4.228, 0.771, 6.243], [3.615, 0.023, 8.598], [0.453, 6.867, 10.286], [8.544, 1.323, 6.359], [1.654, 8.799, 6.863], [7.317, 7.693, 6.34], [6.32, 3.353, 6.395], [6.915, 6.952, 14.847], [7.069, 3.052, 10.39], [10.498, 6.438, 8.784], [6.955, 5.839, 11.121], [7.319, 5.771, 15.929], [3.289, 8.769, 6.694], [4.272, 9.977, 7.213], [6.822, 8.284, 10.249], [2.142, 1.693, 18.684], [1.608, 9.363, 18.224], [1.027, 1.058, 6.075], [5.757, 2.878, 9.444], [3.034, 5.487, 8.26], [4.795, 1.724, 10.059], [7.544, 6.204, 6.983], [10.009, 8.058, 10.771], [8.376, 9.32, 8.224], [4.534, 9.534, 12.973], [7.478, 2.762, 11.925], [3.107, 3.1, 7.369], [0.102, 6.146, 7.205], [7.594, 2.522, 5.811], [7.888, 10.376, 5.943], [0.303, 5.449, 11.09], [9.104, 5.886, 6.676], [1.35, 9.315, 8.405], [3.572, 1.37, 11.068], [9.862, 0.018, 10.051], [1.959, 7.365, 10.749], [2.081, 4.222, 7.905], [1.308, 1.248, 7.68], [0.946, 4.78, 6.897], [2.177, 1.953, 5.296], [3.525, 2.604, 12.135], [8.712, 1.345, 8.004], [7.102, 9.504, 11.228], [7.343, 9.203, 6.943], [6.665, 4.953, 6.403], [6.018, 9.514, 12.387], [1.139, 9.95, 5.816], [7.137, 8.58, 15.074], [3.898, 5.422, 9.646], [8.544, 0.18, 9.128], [5.803, 9.532, 7.335], [6.145, 2.661, 7.874], [0.892, 7.412, 6.555], [7.179, 6.339, 8.562], [8.808, 1.857, 11.906], [1.322, 3.713, 9.26], [8.858, 1.69, 15.519], [2.012, 0.276, 8.792], [4.918, 3.121, 5.558], [2.898, 4.935, 10.845], [10.025, 1.533, 5.714], [2.166, 1.021, 10.254], [9.938, 9.546, 11.393], [4.984, 4.264, 9.481], [3.613, 2.255, 6.069], [4.797, 6.744, 9.847], [7.921, 6.387, 13.666], [2.009, 9.64, 21.855], [9.015, 7.968, 22.985], [0.276, 5.532, 21.377], [7.241, 3.721, 20.188], [9.082, 2.618, 20.762], [10.497, 1.776, 12.767], [9.024, 4.542, 21.882], [3.618, 4.772, 17.771], [5.574, 7.609, 19.076], [7.266, 6.723, 23.113], [6.937, 10.478, 16.857], [9.313, 4.829, 17.747], [5.513, 1.576, 22.559], [8.154, 0.637, 14.578], [7.277, 6.278, 19.311], [7.033, 8.937, 19.44], [5.202, 4.406, 13.532], [9.414, 7.52, 17.355], [3.756, 0.241, 22.392], [7.257, 0.24, 22.404], [5.512, 7.977, 22.978], [3.938, 8.892, 19.418], [3.709, 3.652, 20.136], [9.281, 9.701, 18.643], [9.748, 9.166, 14.994], [3.768, 9.163, 23.695], [3.711, 8.2, 12.736], [9.016, 1.572, 22.575], [1.137, 2.116, 17.034], [10.44, 9.268, 16.923], [3.656, 0.265, 18.682], [3.776, 5.535, 21.375], [3.958, 6.202, 19.383], [2.015, 1.576, 22.557], [5.54, 4.168, 18.001], [2.004, 7.069, 21.178], [7.562, 3.991, 18.024], [3.664, 1.153, 20.618], [0.279, 3.748, 20.231], [4.291, 0.033, 16.825], [1.933, 2.598, 20.757], [5.526, 4.549, 21.872], [0.998, 3.132, 11.85], [0.255, 0.238, 22.402], [5.506, 7.068, 21.173], [3.765, 6.721, 23.116], [10.305, 5.356, 15.184], [0.261, 9.158, 23.704], [4.328, 2.075, 14.906], [7.514, 0.38, 18.679], [7.255, 9.161, 23.704], [5.499, 1.238, 18.977], [2.025, 4.546, 21.874], [0.266, 6.717, 23.122], [7.369, 1.169, 20.643], [7.281, 5.533, 21.375], [0.223, 1.283, 20.645], [0.788, 7.838, 13.212], [0.26, 6.741, 19.44], [5.514, 9.641, 21.843], [8.603, 4.622, 14.793], [9.875, 1.02, 16.65], [0.341, 5.955, 17.003], [8.825, 7.773, 19.236], [5.461, 2.551, 20.656], [2.012, 7.972, 22.984], [6.26, 2.061, 12.719], [0.97, 7.756, 15.987], [8.483, 2.226, 18.666], [9.018, 7.065, 21.177], [9.009, 9.636, 21.858], [2.176, 7.69, 19.181], [1.709, 4.0, 17.196], [4.766, 2.712, 13.402], [5.371, 6.948, 14.383], [0.419, 10.389, 12.363], [9.927, 2.588, 14.578], [2.25, 7.296, 12.519], [7.56, 5.554, 12.394], [4.66, 9.886, 14.582], [3.933, 5.206, 15.946], [4.223, 5.629, 14.306], [0.34, 8.104, 14.609], [2.24, 6.387, 17.73], [3.677, 0.826, 15.52], [5.677, 9.49, 16.098], [7.965, 2.994, 16.063], [7.999, 4.086, 12.807], [8.472, 9.462, 12.121], [5.468, 8.055, 17.132], [8.336, 9.615, 14.615], [2.733, 5.86, 13.443]]}, "structure_after_r2SCAN": {"cell_angstrom": [10.5, 10.5, 29.0], "elements": "Si O Si O O O O Si Si Si O Si Si O O O O O Si O O O Si Si O O Si O O Si Si O Si O O O O O Si O O Si O O O O O Si Si O O O O Si Si O O O O O O Si Si O O O O Si O Si O O O Hf Hf O Hf Hf O Hf Hf O O O O O O O O O Hf Hf Hf O O O O O O O Hf Hf Hf Hf O O O O Hf O O O Hf O O Hf O O O O O Hf O O O O O Hf O O O O Hf O Hf Hf Hf Hf O O O O O Hf O Ge O O O Ge Be O O Ge Be O Be Ge O O O O Be O", "tags": "11111001000011011001110101010110000100111000010100101100000111001011101122211121121121111122211112121112121211111212221211212212111211111211122111111111111111111111", "positions_angstrom": [[6.432, 6.758, 9.937], [1.797, 1.436, 15.265], [1.414, 4.306, 10.805], [3.731, -0.045, 11.805], [7.295, 0.262, 10.182], [4.228, 0.771, 6.243], [3.615, 0.023, 8.598], [0.431, 6.896, 10.268], [8.544, 1.323, 6.359], [1.654, 8.799, 6.863], [7.317, 7.693, 6.34], [6.32, 3.353, 6.395], [6.65, 6.974, 14.844], [7.121, 3.048, 10.358], [10.498, 6.438, 8.784], [6.886, 5.831, 11.122], [6.971, 5.77, 15.943], [3.289, 8.769, 6.694], [4.272, 9.977, 7.213], [6.857, 8.275, 10.274], [1.78, 1.774, 18.228], [1.275, 9.451, 18.013], [1.027, 1.058, 6.075], [5.781, 2.904, 9.44], [3.034, 5.487, 8.26], [4.798, 1.762, 10.033], [7.544, 6.204, 6.983], [10.019, 8.094, 10.817], [8.376, 9.32, 8.224], [4.496, 9.417, 12.741], [7.521, 2.785, 11.906], [3.107, 3.1, 7.369], [0.102, 6.146, 7.205], [7.594, 2.522, 5.811], [7.888, 10.376, 5.943], [0.322, 5.491, 11.1], [9.104, 5.886, 6.676], [1.35, 9.315, 8.405], [3.558, 1.319, 10.979], [9.847, 0.018, 10.066], [1.959, 7.373, 10.621], [2.081, 4.222, 7.905], [1.308, 1.248, 7.68], [0.946, 4.78, 6.897], [2.177, 1.953, 5.296], [3.476, 2.443, 12.147], [8.712, 1.345, 8.004], [7.118, 9.513, 11.224], [7.343, 9.203, 6.943], [6.665, 4.953, 6.403], [6.043, 9.573, 12.384], [1.139, 9.95, 5.816], [6.916, 8.608, 14.945], [3.913, 5.44, 9.631], [8.544, 0.18, 9.128], [5.803, 9.532, 7.335], [6.145, 2.661, 7.874], [0.892, 7.412, 6.555], [7.179, 6.339, 8.562], [8.907, 1.962, 11.961], [1.332, 3.738, 9.279], [8.51, 1.697, 15.374], [2.012, 0.276, 8.792], [4.918, 3.121, 5.558], [2.932, 4.946, 10.853], [10.025, 1.533, 5.714], [2.12, 1.076, 10.206], [9.956, 9.596, 11.429], [5.021, 4.298, 9.486], [3.613, 2.255, 6.069], [4.795, 6.778, 9.787], [7.678, 6.387, 13.705], [1.661, 9.702, 21.546], [8.667, 8.031, 22.676], [-0.072, 5.594, 21.068], [6.929, 3.787, 19.915], [8.726, 2.684, 20.464], [10.567, 1.872, 12.898], [8.677, 4.605, 21.573], [3.263, 4.73, 17.622], [5.235, 7.677, 18.797], [6.918, 6.786, 22.804], [6.553, 10.609, 16.592], [9.037, 4.707, 17.033], [5.165, 1.639, 22.25], [8.01, 0.642, 14.33], [6.962, 6.288, 18.976], [6.697, 8.979, 19.168], [5.082, 4.42, 13.368], [9.117, 7.52, 17.069], [3.408, 0.303, 22.083], [6.909, 0.303, 22.094], [5.165, 8.039, 22.669], [3.591, 8.92, 19.148], [3.306, 3.71, 19.782], [8.927, 9.714, 18.388], [9.566, 9.145, 14.722], [3.42, 9.225, 23.386], [3.897, 7.988, 12.376], [8.668, 1.635, 22.266], [0.729, 2.285, 16.596], [10.094, 9.301, 16.676], [3.216, 0.283, 18.378], [3.428, 5.598, 21.066], [3.684, 6.223, 19.11], [1.667, 1.639, 22.248], [5.2, 4.025, 17.901], [1.656, 7.132, 20.869], [7.18, 4.062, 17.705], [3.243, 1.215, 20.295], [-0.086, 3.812, 19.918], [3.831, 0.1, 16.521], [1.565, 2.644, 20.441], [5.178, 4.611, 21.563], [1.027, 3.2, 11.911], [-0.093, 0.301, 22.093], [5.158, 7.131, 20.864], [3.417, 6.784, 22.807], [10.167, 5.575, 14.836], [-0.087, 9.221, 23.394], [4.385, 2.024, 14.812], [7.174, 0.424, 18.403], [6.907, 9.224, 23.394], [5.126, 1.199, 18.724], [1.677, 4.609, 21.564], [-0.082, 6.78, 22.813], [7.017, 1.241, 20.343], [6.933, 5.595, 21.066], [-0.116, 1.332, 20.331], [0.976, 8.091, 13.106], [-0.072, 6.715, 19.117], [5.166, 9.704, 21.534], [8.462, 4.698, 14.845], [9.553, 0.98, 16.479], [0.141, 6.012, 16.687], [8.484, 7.8, 18.927], [5.126, 2.596, 20.25], [1.664, 8.034, 22.674], [6.266, 2.059, 12.629], [0.786, 7.86, 15.85], [8.124, 2.297, 18.385], [8.67, 7.128, 20.868], [8.661, 9.698, 21.548], [1.863, 7.746, 18.884], [1.33, 4.126, 16.967], [4.78, 2.692, 13.308], [5.104, 6.928, 14.406], [0.39, 10.514, 12.378], [9.732, 2.707, 14.699], [2.299, 7.306, 12.372], [7.405, 5.536, 12.432], [4.392, 9.764, 14.327], [3.713, 4.979, 15.79], [4.055, 5.558, 14.208], [0.273, 8.174, 14.416], [2.034, 6.436, 17.46], [3.35, 1.062, 15.318], [5.357, 9.565, 15.816], [7.511, 2.926, 15.842], [7.904, 4.105, 12.84], [8.471, 9.474, 12.184], [5.123, 8.175, 16.898], [8.182, 9.607, 14.176], [2.56, 5.878, 13.391]]}, "run_times": ["melt and quench of 2 cells with the learned potential PET-MAD, 64 runs (164 atoms): 3,076 to 6,267 s each on 4 vCPUs (AMD EPYC).", "r²SCAN relaxation, 128 runs (164 atoms): 103 to 547 s each on 16 vCPUs (AMD EPYC, Intel Xeon).", "HSE06 single point, 4 runs (164 atoms): 415 to 1,285 s each on 16 vCPUs (AMD EPYC, Intel Xeon)."]}